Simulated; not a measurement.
{"pair": "Mg–Co", "atomic_numbers": [12, 27], "series": ["Short-range repulsion between Mg and another atom", "Short-range repulsion between Co and another atom"], "about": "The energy of two neutral atoms as they're pushed together, over that of the separate atoms in the same method. It sets how an ion scatters and slows in plasma etching, sputtering and implantation. Each value is that of the lowest electronic state found with the nuclei at rest. A real collision can be too fast to stay in that state, and can eject electrons, and in a solid the neighbours change the last few eV.", "method": "All-electron calculations in PySCF, spin-unrestricted, with scalar relativity (spin-free X2C), Gaussian nuclei, density fitting and no spin–orbit coupling. The basis is Dyall's uncontracted all-electron triple-zeta one, to which we added even-tempered diffuse functions, and d and f functions in its gaps. It has no counterpoise correction. Of the functionals, r²SCAN is the main one, and only ωB97M-V has a term for dispersion.", "search": "At each distance r²SCAN searched the spins and the numbers of filled σ, π, δ and φ orbitals, in the like double-zeta basis, with real orbitals and the symmetry C2v. It moved one electron at a time, tried the neighbouring distances' configurations and orbitals, and tried opposite spins on the two atoms. The other methods ranked up to twelve of its configurations within 2 eV of its lowest, in that basis. Its own lowest few and each of theirs were then run in the triple-zeta basis, where each method gives its lowest. They all start from r²SCAN's orbitals, so they can miss a state that it puts higher or lacks, as where Hartree–Fock would part the two spins further, or slide into another of the same symmetry. No solution's stability was tested, so one may be a saddle point, and too high. For each free atom, up to eight within 2 eV were run in every method. A d-block atom was also run from every high-spin filling of its s and d orbitals, and of their hybrids. Under about 100 eV, Hartree–Fock then made a like search of its own for the pair, and gives the lower of its two results. MP2 and CCSD(T) weren't run on that search's states.", "correlated_methods": "CCSD(T) is unrestricted MP2 in the triple-zeta basis, plus the difference between CCSD(T) and MP2 in the double-zeta one, without its highest empty orbitals. For the pair it's the lowest over the configurations that are lowest in r²SCAN, ωB97M-V or MP2. A run with an amplitude over 0.6 has broken down, and isn't counted, for the pair or for an atom. CCSD(T) also needs the same Hartree–Fock determinant in both bases. So under 100 eV it isn't given where a jump in the difference between their MP2 correlation energies suggests otherwise, as at about 0.2% of points. MP2 and CCSD(T) correlate the outer 27 of the 39 electrons, and are given only at distances where a gap still lies between those and the rest. In MP2 tests of four heavy pairs that freeze shallow shells, that raised the repulsion by up to 4% at 20 to 110 eV, and by up to 16% at a few eV.", "formulas": "ZBL, Kr–C and Molière aren't calculations of this pair. They're the general screened Coulomb formulas that simulators of sputtering and implantation use, with the last two on Firsov's screening length, as in SDTrimSP's manual (Mutzke et al., report IPP 2019-02).", "numerical_checks": "A sample of 89 pairs was searched again, about twice as widely. Atoms with open d shells are the hardest to search, and there is one such atom in 39 of those pairs, and two in 14. Of the sample's 1845 distances, the second search was over 0.05 eV lower at 5 (at worst by 0.08 eV, for Mg–La at 2.2 Å, or 4% of its energy of 2.11 eV), and the first at 4 (at worst by 0.12 eV, for Br–Zr at 2 Å, or 7.1% of its energy of -1.67 eV). At 24 test geometries of 12 pairs, a much finer grid, exact integrals on the same density, and dropping fewer nearly dependent functions each moved r²SCAN's repulsion by at most 0.004 eV, and at most 0.7%.", "lab_check": "This sort of pair hasn't been checked against measurements, which we have only for pairs of noble gases. Pairs of noble gases missed our check against 26 curves of 14 pairs, which were fitted to the scattering of fast beams between 1954 and 1974, and mostly come from one review (Leonas, Sov. Phys. Usp. 15, 266 (1973)). At the middles of those curves, from 0.4 to 78 eV, r²SCAN's closest approach is off by a mean 5.4% (the mark was 5%, the signed mean is +3.7% and the worst 13%), CCSD(T)'s by 5.4% and the ZBL formula's by 9.7%. In its changes between pairs, of a mean 0.61 Å, r²SCAN is off by 21% (the mark was a third), with the right sign in 219 of the 222 over 0.1 Å.", "doubts": ["CCSD(T) puts the free Co atom's configuration that is lowest in r²SCAN 0.6 eV over another. So the two methods' curves end in unlike atoms, and r²SCAN's last few eV are less sure, as are the formulas' errors against them.", "Some of these results are doubtful; see the notes after them."], "free_atoms_in_r²SCAN": {"Mg": {"spin": 0, "highest_filled_level_eV": -4.82}, "Co": {"spin": 3, "highest_filled_level_eV": -4.22}}, "energies_eV": [{"distance_Å": 0.15, "r²SCAN": 10954.0, "LDA": 10941.0, "PBE0": 10952.3, "ωB97M-V": 10956.3, "Hartree–Fock": 10958.9, "MP2": 10957.3, "CCSD(T)": 10957.1, "ZBL": 10933.1, "Kr–C": 11100.5, "Molière": 10645.9}, {"distance_Å": 0.2, "r²SCAN": 6248.4, "LDA": 6237.0, "PBE0": 6246.5, "ωB97M-V": 6250.0, "Hartree–Fock": 6250.8, "MP2": 6249.5, "CCSD(T)": 6249.2, "ZBL": 6301.8, "Kr–C": 6460.5, "Molière": 6236.7}, {"distance_Å": 0.25, "r²SCAN": 3966.8, "LDA": 3956.2, "PBE0": 3964.9, "ωB97M-V": 3968.3, "Hartree–Fock": 3969.2, "MP2": 3967.8, "CCSD(T)": 3967.5, "ZBL": 3943.8, "Kr–C": 4099.6, "Molière": 4014.8}, {"distance_Å": 0.3, "r²SCAN": 2642.9, "LDA": 2633.9, "PBE0": 2641.6, "ωB97M-V": 2644.2, "Hartree–Fock": 2646.9, "MP2": 2644.4, "CCSD(T)": 2644.6, "ZBL": 2608.3, "Kr–C": 2751.1, "Molière": 2755.9}, {"distance_Å": 0.35, "r²SCAN": 1775.5, "LDA": 1768.2, "PBE0": 1774.4, "ωB97M-V": 1776.6, "Hartree–Fock": 1778.1, "MP2": 1776.0, "CCSD(T)": 1776.2, "ZBL": 1796.8, "Kr–C": 1920.3, "Molière": 1980.3}, {"distance_Å": 0.4, "r²SCAN": 1227.8, "LDA": 1221.6, "PBE0": 1227.1, "ωB97M-V": 1228.9, "Hartree–Fock": 1230.7, "MP2": 1228.1, "CCSD(T)": 1228.4, "ZBL": 1277.8, "Kr–C": 1380.5, "Molière": 1471.4}, {"distance_Å": 0.45, "r²SCAN": 875.6, "LDA": 869.9, "PBE0": 875.3, "ωB97M-V": 876.7, "Hartree–Fock": 879.9, "MP2": 876.1, "CCSD(T)": 876.7, "ZBL": 932.4, "Kr–C": 1015.9, "Molière": 1120.6}, {"distance_Å": 0.5, "r²SCAN": 641.8, "LDA": 636.2, "PBE0": 641.7, "ωB97M-V": 643.0, "Hartree–Fock": 647.7, "MP2": 642.1, "CCSD(T)": 643.3, "ZBL": 694.9, "Kr–C": 762.1, "Molière": 869.6}, {"distance_Å": 0.6, "r²SCAN": 369.1, "LDA": 364.0, "PBE0": 369.1, "ωB97M-V": 370.3, "Hartree–Fock": 376.2, "MP2": 368.6, "CCSD(T)": 370.6, "ZBL": 406.0, "Kr–C": 449.1, "Molière": 545.0}, {"distance_Å": 0.7, "r²SCAN": 226.6, "LDA": 222.3, "PBE0": 226.7, "ωB97M-V": 227.8, "Hartree–Fock": 233.4, "MP2": 226.5, "CCSD(T)": 228.1, "ZBL": 249.8, "Kr–C": 277.9, "Molière": 354.2}, {"distance_Å": 0.8, "r²SCAN": 140.4, "LDA": 136.7, "PBE0": 140.6, "ωB97M-V": 141.5, "Hartree–Fock": 146.8, "MP2": 140.4, "CCSD(T)": 141.7, "ZBL": 159.7, "Kr–C": 178.6, "Molière": 235.9}, {"distance_Å": 0.9, "r²SCAN": 85.63, "LDA": 82.55, "PBE0": 85.93, "ωB97M-V": 86.72, "Hartree–Fock": 91.35, "MP2": 85.34, "CCSD(T)": 86.55, "ZBL": 105.1, "Kr–C": 118.2, "Molière": 159.8}, {"distance_Å": 1.0, "r²SCAN": 52.28, "LDA": 49.61, "PBE0": 52.73, "ωB97M-V": 53.4, "Hartree–Fock": 57.82, "MP2": 52.04, "CCSD(T)": 53.1, "ZBL": 70.9, "Kr–C": 80.13, "Molière": 109.7}, {"distance_Å": 1.1, "r²SCAN": 32.57, "LDA": 30.16, "PBE0": 33.17, "ωB97M-V": 33.75, "Hartree–Fock": 37.8, "MP2": 32.77, "CCSD(T)": 33.47, "ZBL": 48.75, "Kr–C": 55.32, "Molière": 76.14}, {"distance_Å": 1.2, "r²SCAN": 20.92, "LDA": 18.73, "PBE0": 21.56, "ωB97M-V": 22.05, "Hartree–Fock": 25.2, "MP2": 19.99, "CCSD(T)": 21.64, "ZBL": 34.1, "Kr–C": 38.76, "Molière": 53.27}, {"distance_Å": 1.3, "r²SCAN": 13.87, "LDA": 11.91, "PBE0": 14.5, "ωB97M-V": 14.9, "Hartree–Fock": 17.56, "MP2": 12.84, "CCSD(T)": 14.57, "ZBL": 24.22, "Kr–C": 27.48, "Molière": 37.53}, {"distance_Å": 1.4, "r²SCAN": 9.154, "LDA": 7.602, "PBE0": 9.936, "ωB97M-V": 10.3, "Hartree–Fock": 12.76, "MP2": 8.317, "CCSD(T)": 10.16, "ZBL": 17.44, "Kr–C": 19.67, "Molière": 26.6}, {"distance_Å": 1.5, "r²SCAN": 6.072, "LDA": 4.576, "PBE0": 6.854, "ωB97M-V": 7.132, "Hartree–Fock": 9.622, "MP2": 4.793, "CCSD(T)": 7.015, "ZBL": 12.71, "Kr–C": 14.19, "Molière": 18.95}, {"distance_Å": 1.6, "r²SCAN": 4.015, "LDA": 2.587, "PBE0": 4.66, "ωB97M-V": 5.08, "Hartree–Fock": 7.462, "MP2": 4.439, "CCSD(T)": 5.002, "ZBL": 9.378, "Kr–C": 10.31, "Molière": 13.56}, {"distance_Å": 1.8, "r²SCAN": 1.278, "LDA": 0.4, "PBE0": 1.9, "ωB97M-V": 2.328, "Hartree–Fock": 4.783, "MP2": 0.381, "CCSD(T)": 2.277, "ZBL": 5.268, "Kr–C": 5.517, "Molière": 7.026}, {"distance_Å": 2.0, "r²SCAN": -0.136, "LDA": -0.456, "PBE0": 0.458, "ωB97M-V": 0.899, "Hartree–Fock": 3.272, "MP2": 0.258, "CCSD(T)": 0.861, "ZBL": 3.072, "Kr–C": 2.999, "Molière": 3.685}, {"distance_Å": 2.2, "r²SCAN": -0.792, "LDA": -1.044, "PBE0": -0.235, "ωB97M-V": 0.213, "Hartree–Fock": 2.124, "MP2": -0.392, "CCSD(T)": 0.194, "ZBL": 1.849, "Kr–C": 1.65, "Molière": 1.952}], "closest_approach": {"about": "The turning point of a head-on collision with that energy in the centre-of-mass frame, by interpolating each method's energies.", "values": [{"energy_eV": 1, "distance_Å": {"r²SCAN": 1.83, "LDA": 1.724, "PBE0": 1.909, "ωB97M-V": 1.981, "MP2": 1.729, "CCSD(T)": 1.973, "ZBL": 2.457, "Kr–C": 2.37, "Molière": 2.413}, "formulas'_errors_in_%_of_r²SCAN's_distance": {"ZBL": 34.3, "Kr–C": 29.5, "Molière": 31.9}, "of_the_methods_but_Hartree–Fock": {"spread_in_%_of_r²SCAN's_distance": 14.0, "against_ZBL": "all stop the atoms closer together"}}, {"energy_eV": 3, "distance_Å": {"r²SCAN": 1.661, "LDA": 1.575, "PBE0": 1.705, "ωB97M-V": 1.739, "Hartree–Fock": 2.042, "MP2": 1.656, "CCSD(T)": 1.734, "ZBL": 2.009, "Kr–C": 2.0, "Molière": 2.064}, "formulas'_errors_in_%_of_r²SCAN's_distance": {"ZBL": 21.0, "Kr–C": 20.4, "Molière": 24.3}, "of_the_methods_but_Hartree–Fock": {"spread_in_%_of_r²SCAN's_distance": 9.8, "against_ZBL": "all stop the atoms closer together"}}, {"energy_eV": 10, "distance_Å": {"r²SCAN": 1.379, "LDA": 1.339, "PBE0": 1.398, "ωB97M-V": 1.408, "Hartree–Fock": 1.486, "MP2": 1.359, "CCSD(T)": 1.404, "ZBL": 1.579, "Kr–C": 1.609, "Molière": 1.692}, "formulas'_errors_in_%_of_r²SCAN's_distance": {"ZBL": 14.5, "Kr–C": 16.7, "Molière": 22.7}, "of_the_methods_but_Hartree–Fock": {"spread_in_%_of_r²SCAN's_distance": 5.0, "against_ZBL": "all stop the atoms closer together"}}, {"energy_eV": 30, "distance_Å": {"r²SCAN": 1.118, "LDA": 1.101, "PBE0": 1.123, "ωB97M-V": 1.127, "Hartree–Fock": 1.156, "MP2": 1.118, "CCSD(T)": 1.124, "ZBL": 1.237, "Kr–C": 1.274, "Molière": 1.365}, "formulas'_errors_in_%_of_r²SCAN's_distance": {"ZBL": 10.6, "Kr–C": 14.0, "Molière": 22.1}, "of_the_methods_but_Hartree–Fock": {"spread_in_%_of_r²SCAN's_distance": 2.3, "against_ZBL": "all stop the atoms closer together"}}, {"energy_eV": 100, "distance_Å": {"r²SCAN": 0.869, "LDA": 0.862, "PBE0": 0.869, "ωB97M-V": 0.871, "Hartree–Fock": 0.881, "MP2": 0.868, "CCSD(T)": 0.871, "ZBL": 0.912, "Kr–C": 0.942, "Molière": 1.025}, "formulas'_errors_in_%_of_r²SCAN's_distance": {"ZBL": 5.0, "Kr–C": 8.5, "Molière": 18.0}, "of_the_methods_but_Hartree–Fock": {"spread_in_%_of_r²SCAN's_distance": 1.0, "against_ZBL": "all stop the atoms closer together"}}, {"energy_eV": 300, "distance_Å": {"r²SCAN": 0.642, "LDA": 0.638, "PBE0": 0.642, "ωB97M-V": 0.642, "Hartree–Fock": 0.646, "MP2": 0.641, "CCSD(T)": 0.643, "ZBL": 0.661, "Kr–C": 0.683, "Molière": 0.74}, "formulas'_errors_in_%_of_r²SCAN's_distance": {"ZBL": 3.1, "Kr–C": 6.5, "Molière": 15.4}, "of_the_methods_but_Hartree–Fock": {"spread_in_%_of_r²SCAN's_distance": 0.7, "against_ZBL": "all stop the atoms closer together"}}, {"energy_eV": 1000, "distance_Å": {"r²SCAN": 0.4298, "LDA": 0.429, "PBE0": 0.4298, "ωB97M-V": 0.43, "Hartree–Fock": 0.4304, "MP2": 0.4299, "CCSD(T)": 0.43, "ZBL": 0.4386, "Kr–C": 0.4527, "Molière": 0.4721}, "formulas'_errors_in_%_of_r²SCAN's_distance": {"ZBL": 2.0, "Kr–C": 5.3, "Molière": 9.8}, "of_the_methods_but_Hartree–Fock": {"spread_in_%_of_r²SCAN's_distance": 0.2, "against_ZBL": "all stop the atoms closer together"}}, {"energy_eV": 3000, "distance_Å": {"r²SCAN": 0.2841, "LDA": 0.2837, "PBE0": 0.2841, "ωB97M-V": 0.2842, "Hartree–Fock": 0.2843, "MP2": 0.2842, "CCSD(T)": 0.2842, "ZBL": 0.2824, "Kr–C": 0.2887, "Molière": 0.2881}, "formulas'_errors_in_%_of_r²SCAN's_distance": {"ZBL": -0.6, "Kr–C": 1.6, "Molière": 1.4}, "of_the_methods_but_Hartree–Fock": {"spread_in_%_of_r²SCAN's_distance": 0.2, "against_ZBL": "all stop the atoms farther apart"}}]}, "momentum_transfer_cross_section": {"about": "The classical scattering integral of 1 − cos θ over the impact area, at that energy in the centre-of-mass frame, by our own quadrature. A calculated curve counts only where it's positive, so the pair's attraction is left out. The nuclear stopping is the energy that the moving atom loses to one at rest, integrated over the impact area, and so is that area times half its loss in a head-on collision. It's for the elements' mean masses, and leaves out electronic stopping.", "values": [{"energy_eV": 100, "area_Å²": {"r²SCAN": 2.78, "LDA": 2.73, "PBE0": 2.78, "ωB97M-V": 2.79, "MP2": 2.78, "CCSD(T)": 2.78, "ZBL": 3.17, "Kr–C": 3.39, "Molière": 3.98}, "formulas'_errors_in_%_of_r²SCAN's_area": {"ZBL": 14.3, "Kr–C": 22.1, "Molière": 43.3}, "nuclear_stopping": {"Mg on Co": {"energy_in_the_laboratory_eV": 141, "eV_Å²": {"r²SCAN": 162.0, "ZBL": 185.0}}, "Co on Mg": {"energy_in_the_laboratory_eV": 342, "eV_Å²": {"r²SCAN": 393.0, "ZBL": 449.0}}}}, {"energy_eV": 300, "area_Å²": {"r²SCAN": 1.63, "LDA": 1.61, "PBE0": 1.63, "ωB97M-V": 1.63, "MP2": 1.63, "CCSD(T)": 1.63, "ZBL": 1.73, "Kr–C": 1.85, "Molière": 2.2}, "formulas'_errors_in_%_of_r²SCAN's_area": {"ZBL": 6.5, "Kr–C": 13.9, "Molière": 35.0}, "nuclear_stopping": {"Mg on Co": {"energy_in_the_laboratory_eV": 424, "eV_Å²": {"r²SCAN": 285.0, "ZBL": 304.0}}, "Co on Mg": {"energy_in_the_laboratory_eV": 1027, "eV_Å²": {"r²SCAN": 691.0, "ZBL": 736.0}}}}, {"energy_eV": 1000, "area_Å²": {"r²SCAN": 0.763, "LDA": 0.759, "PBE0": 0.763, "ωB97M-V": 0.764, "MP2": 0.764, "CCSD(T)": 0.764, "ZBL": 0.802, "Kr–C": 0.857, "Molière": 0.972}, "formulas'_errors_in_%_of_r²SCAN's_area": {"ZBL": 5.1, "Kr–C": 12.3, "Molière": 27.3}, "nuclear_stopping": {"Mg on Co": {"energy_in_the_laboratory_eV": 1412, "eV_Å²": {"r²SCAN": 446.0, "ZBL": 469.0}}, "Co on Mg": {"energy_in_the_laboratory_eV": 3425, "eV_Å²": {"r²SCAN": 1080.0, "ZBL": 1140.0}}}}, {"energy_eV": 3000, "area_Å²": {"r²SCAN": 0.351, "LDA": 0.35, "PBE0": 0.351, "ωB97M-V": 0.351, "MP2": 0.351, "CCSD(T)": 0.351, "ZBL": 0.355, "Kr–C": 0.375, "Molière": 0.391}, "formulas'_errors_in_%_of_r²SCAN's_area": {"ZBL": 1.0, "Kr–C": 6.7, "Molière": 11.3}, "nuclear_stopping": {"Mg on Co": {"energy_in_the_laboratory_eV": 4237, "eV_Å²": {"r²SCAN": 615.0, "ZBL": 622.0}}, "Co on Mg": {"energy_in_the_laboratory_eV": 10274, "eV_Å²": {"r²SCAN": 1490.0, "ZBL": 1510.0}}}}]}, "electronic_states": {"about": "In r²SCAN. The screening is the energy as a share of the bare nuclei's repulsion. The spin is the excess of electrons with one spin over those with the other, or 2S. Where S² is well over S(S + 1), the determinant mixes several spin states, and its spin needn't be the true ground state's. Other methods' spins are given where their lowest configuration's differs. A dipole is positive if the second atom's end is. The next configuration's energy is over the lowest's, and is given only where one that was run lies within 1 eV. It has to differ in its numbers of σ, π, δ or φ electrons, or of doubly filled orbitals.", "values": [{"distance_Å": 0.15, "screening": 0.352, "electrons": "18 σ, 17 π, 4 δ", "spin": 1, "S²": 0.76, "highest_filled_level_eV": -2.56, "dipole_D": -2.87, "starts_tried": 5}, {"distance_Å": 0.2, "screening": 0.268, "electrons": "18 σ, 17 π, 4 δ", "spin": 1, "S²": 0.76, "highest_filled_level_eV": -2.8, "dipole_D": -2.89, "starts_tried": 6}, {"distance_Å": 0.25, "screening": 0.213, "electrons": "18 σ, 17 π, 4 δ", "spin": 1, "S²": 0.76, "highest_filled_level_eV": -2.65, "dipole_D": -2.87, "starts_tried": 7}, {"distance_Å": 0.3, "screening": 0.17, "electrons": "19 σ, 16 π, 4 δ", "spin": 1, "S²": 0.75, "highest_filled_level_eV": -5.9, "dipole_D": 1.5, "starts_tried": 6}, {"distance_Å": 0.35, "screening": 0.133, "electrons": "19 σ, 16 π, 4 δ", "spin": 1, "S²": 0.75, "highest_filled_level_eV": -5.58, "dipole_D": 1.44, "starts_tried": 6}, {"distance_Å": 0.4, "screening": 0.105, "electrons": "19 σ, 16 π, 4 δ", "spin": 1, "S²": 0.76, "highest_filled_level_eV": -5.21, "dipole_D": 1.3, "starts_tried": 5}, {"distance_Å": 0.45, "screening": 0.0845, "electrons": "19 σ, 16 π, 4 δ", "spin": 1, "S²": 0.76, "highest_filled_level_eV": -4.76, "dipole_D": 1.03, "starts_tried": 5}, {"distance_Å": 0.5, "screening": 0.0688, "electrons": "19 σ, 16 π, 4 δ", "spin": 1, "S²": 0.76, "highest_filled_level_eV": -4.35, "dipole_D": 0.75, "starts_tried": 6}, {"distance_Å": 0.6, "screening": 0.0475, "electrons": "19 σ, 16 π, 4 δ", "spin": 1, "S²": 0.76, "highest_filled_level_eV": -3.88, "dipole_D": 0.53, "starts_tried": 6}, {"distance_Å": 0.7, "screening": 0.034, "electrons": "19 σ, 16 π, 4 δ", "spin": 1, "S²": 0.76, "highest_filled_level_eV": -3.62, "dipole_D": 1.16, "next_configuration_eV": 0.5, "starts_tried": 6}, {"distance_Å": 0.8, "screening": 0.0241, "electrons": "19 σ, 16 π, 4 δ", "spin": 1, "S²": 0.75, "highest_filled_level_eV": -3.28, "dipole_D": 2.33, "next_configuration_eV": 0.5, "starts_tried": 6}, {"distance_Å": 0.9, "screening": 0.0165, "electrons": "19 σ, 16 π, 4 δ", "spin": 1, "S²": 0.75, "highest_filled_level_eV": -3.08, "dipole_D": 3.07, "next_configuration_eV": 0.6, "starts_tried": 6}, {"distance_Å": 1.0, "screening": 0.0112, "electrons": "19 σ, 16 π, 4 δ", "spin": 1, "S²": 0.76, "highest_filled_level_eV": -3.08, "dipole_D": 3.2, "next_configuration_eV": 0.82, "starts_tried": 15}, {"distance_Å": 1.1, "screening": 0.00768, "electrons": "19 σ, 16 π, 4 δ", "spin": 1, "S²": 0.77, "highest_filled_level_eV": -3.34, "dipole_D": 2.31, "spin_in_other_methods": {"Hartree–Fock": 3}, "starts_tried": 14}, {"distance_Å": 1.2, "screening": 0.00538, "electrons": "19 σ, 16 π, 4 δ", "spin": 1, "S²": 0.79, "highest_filled_level_eV": -3.18, "dipole_D": 0.95, "spin_in_other_methods": {"Hartree–Fock": 3}, "next_configuration_eV": 0.63, "starts_tried": 15}, {"distance_Å": 1.3, "screening": 0.00387, "electrons": "19 σ, 16 π, 4 δ", "spin": 1, "S²": 0.78, "highest_filled_level_eV": -2.71, "dipole_D": 0.01, "spin_in_other_methods": {"Hartree–Fock": 3}, "next_configuration_eV": 0.05, "starts_tried": 21}, {"distance_Å": 1.4, "screening": 0.00275, "electrons": "20 σ, 16 π, 3 δ", "spin": 1, "S²": 1.23, "highest_filled_level_eV": -3.3, "dipole_D": 0.79, "spin_in_other_methods": {"Hartree–Fock": 3}, "next_configuration_eV": 0.16, "starts_tried": 22}, {"distance_Å": 1.5, "screening": 0.00195, "electrons": "20 σ, 16 π, 3 δ", "spin": 1, "S²": 1.19, "highest_filled_level_eV": -3.24, "dipole_D": 0.54, "spin_in_other_methods": {"Hartree–Fock": 3}, "next_configuration_eV": 0.13, "starts_tried": 20}, {"distance_Å": 1.6, "screening": 0.00138, "electrons": "20 σ, 16 π, 3 δ", "spin": 1, "S²": 1.29, "highest_filled_level_eV": -3.27, "dipole_D": 0.3, "spin_in_other_methods": {"PBE0": 3, "ωB97M-V": 3, "Hartree–Fock": 3, "MP2": 3, "CCSD(T)": 3}, "next_configuration_eV": 0.0, "starts_tried": 19}, {"distance_Å": 1.8, "screening": 0.000493, "electrons": "20 σ, 16 π, 3 δ", "spin": 3, "S²": 3.81, "highest_filled_level_eV": -3.81, "dipole_D": -0.14, "spin_in_other_methods": {"LDA": 1, "MP2": 1}, "next_configuration_eV": 0.38, "starts_tried": 22}, {"distance_Å": 2.0, "screening": -5.82e-05, "electrons": "20 σ, 16 π, 3 δ", "spin": 3, "S²": 3.82, "highest_filled_level_eV": -3.9, "dipole_D": -0.24, "spin_in_other_methods": {"Hartree–Fock": 5}, "next_configuration_eV": 0.25, "starts_tried": 22}, {"distance_Å": 2.2, "screening": -0.000373, "electrons": "20 σ, 16 π, 3 δ", "spin": 3, "S²": 3.83, "highest_filled_level_eV": -4.0, "dipole_D": -0.41, "spin_in_other_methods": {"Hartree–Fock": 5}, "next_configuration_eV": 0.18, "starts_tried": 24}]}, "convergence_with_the_basis": [{"distance_Å": 0.3, "r²SCAN_eV": {"double_zeta": 2679.5, "triple_zeta": 2642.9, "quadruple_zeta": 2640.7}, "triple_over_quadruple_in_%": 0.1}, {"distance_Å": 0.6, "r²SCAN_eV": {"double_zeta": 374.1, "triple_zeta": 369.1, "quadruple_zeta": 368.7}, "triple_over_quadruple_in_%": 0.1}, {"distance_Å": 1.1, "r²SCAN_eV": {"double_zeta": 32.9, "triple_zeta": 32.57, "quadruple_zeta": 32.56}, "triple_over_quadruple_in_%": 0.0}, {"distance_Å": 1.6, "r²SCAN_eV": {"double_zeta": 4.076, "triple_zeta": 4.015, "quadruple_zeta": 4.02}, "triple_over_quadruple_in_%": -0.1}], "against_VASP": {"about": "How close VASP's PAW files can come. These are other runs than those above: r²SCAN without spin and with Fermi smearing of 0.3 eV, for the pair and its atoms, so that both codes treat spin and occupations alike. The values are free energies. VASP had its PBE-made files, a cubic box of 11 Å and the stated cutoff. Its error is against PySCF with all electrons, and includes those of its frozen cores, its overlapping spheres, its cutoff and its box, and that of PySCF's basis. The box's reached 3.5% in tests with Cs, at 3 eV. VASP's error is given as a percentage only where the all-electron repulsion is over 3 eV. A null is a run that didn't converge or finish, as VASP's may not where its spheres overlap far.", "values": [{"distance_Å": 0.7, "all_electrons_eV": 224.9, "VASP_eV": {"Mg and Co at 400 eV": 59.09, "Mg_pv and Co_pv at 500 eV": 309.1, "Mg_sv_GW and Co_sv_GW at 900 eV": 304.9}, "error_in_%": {"Mg and Co at 400 eV": -73.7, "Mg_pv and Co_pv at 500 eV": 37.4, "Mg_sv_GW and Co_sv_GW at 900 eV": 35.6}}, {"distance_Å": 0.8, "all_electrons_eV": 138.8, "VASP_eV": {"Mg and Co at 400 eV": 37.86, "Mg_pv and Co_pv at 500 eV": 174.0, "Mg_sv_GW and Co_sv_GW at 900 eV": 166.2}, "error_in_%": {"Mg and Co at 400 eV": -72.7, "Mg_pv and Co_pv at 500 eV": 25.4, "Mg_sv_GW and Co_sv_GW at 900 eV": 19.8}}, {"distance_Å": 0.9, "all_electrons_eV": 84.04, "VASP_eV": {"Mg and Co at 400 eV": 24.95, "Mg_pv and Co_pv at 500 eV": 95.71, "Mg_sv_GW and Co_sv_GW at 900 eV": 92.79}, "error_in_%": {"Mg and Co at 400 eV": -70.3, "Mg_pv and Co_pv at 500 eV": 13.9, "Mg_sv_GW and Co_sv_GW at 900 eV": 10.4}}, {"distance_Å": 1.0, "all_electrons_eV": 50.71, "VASP_eV": {"Mg and Co at 400 eV": 17.24, "Mg_pv and Co_pv at 500 eV": 53.13, "Mg_sv_GW and Co_sv_GW at 900 eV": 53.45}, "error_in_%": {"Mg and Co at 400 eV": -66.0, "Mg_pv and Co_pv at 500 eV": 4.8, "Mg_sv_GW and Co_sv_GW at 900 eV": 5.4}}, {"distance_Å": 1.1, "all_electrons_eV": 31.04, "VASP_eV": {"Mg and Co at 400 eV": 12.76, "Mg_pv and Co_pv at 500 eV": 30.82, "Mg_sv_GW and Co_sv_GW at 900 eV": 31.88}, "error_in_%": {"Mg and Co at 400 eV": -58.9, "Mg_pv and Co_pv at 500 eV": -0.7, "Mg_sv_GW and Co_sv_GW at 900 eV": 2.7}}, {"distance_Å": 1.2, "all_electrons_eV": 19.41, "VASP_eV": {"Mg and Co at 400 eV": 9.929, "Mg_pv and Co_pv at 500 eV": 19.09, "Mg_sv_GW and Co_sv_GW at 900 eV": 19.7}, "error_in_%": {"Mg and Co at 400 eV": -48.9, "Mg_pv and Co_pv at 500 eV": -1.6, "Mg_sv_GW and Co_sv_GW at 900 eV": 1.5}}, {"distance_Å": 1.3, "all_electrons_eV": 12.33, "VASP_eV": {"Mg and Co at 400 eV": 7.698, "Mg_pv and Co_pv at 500 eV": 12.51, "Mg_sv_GW and Co_sv_GW at 900 eV": 12.49}, "error_in_%": {"Mg and Co at 400 eV": -37.6, "Mg_pv and Co_pv at 500 eV": 1.4, "Mg_sv_GW and Co_sv_GW at 900 eV": 1.3}}, {"distance_Å": 1.4, "all_electrons_eV": 7.808, "VASP_eV": {"Mg and Co at 400 eV": 5.7, "Mg_pv and Co_pv at 500 eV": 8.298, "Mg_sv_GW and Co_sv_GW at 900 eV": 7.919}, "error_in_%": {"Mg and Co at 400 eV": -27.0, "Mg_pv and Co_pv at 500 eV": 6.3, "Mg_sv_GW and Co_sv_GW at 900 eV": 1.4}}, {"distance_Å": 1.5, "all_electrons_eV": 4.807, "VASP_eV": {"Mg and Co at 400 eV": 3.922, "Mg_pv and Co_pv at 500 eV": 5.301, "Mg_sv_GW and Co_sv_GW at 900 eV": 4.876}, "error_in_%": {"Mg and Co at 400 eV": -18.4, "Mg_pv and Co_pv at 500 eV": 10.3, "Mg_sv_GW and Co_sv_GW at 900 eV": 1.4}}, {"distance_Å": 1.6, "all_electrons_eV": 2.768, "VASP_eV": {"Mg and Co at 400 eV": 2.427, "Mg_pv and Co_pv at 500 eV": 3.103, "Mg_sv_GW and Co_sv_GW at 900 eV": 2.808}}, {"distance_Å": 1.8, "all_electrons_eV": 0.407, "VASP_eV": {"Mg and Co at 400 eV": 0.365, "Mg_pv and Co_pv at 500 eV": 0.503, "Mg_sv_GW and Co_sv_GW at 900 eV": 0.42}}, {"distance_Å": 2.0, "all_electrons_eV": -0.686, "VASP_eV": {"Mg and Co at 400 eV": -0.685, "Mg_pv and Co_pv at 500 eV": -0.651, "Mg_sv_GW and Co_sv_GW at 900 eV": -0.679}}]}, "notes_on_the_results": {"doubts": ["At 1.1, 1.5 Å a coupled-cluster amplitude is over 0.25, so one determinant describes the pair poorly, and MP2 and CCSD(T) are less sure there.", "At 1.3, 1.4, 1.5, 1.8 Å MP2 is over 1.5 eV and over 10% from CCSD(T), so its second order isn't enough there."]}, "run_times": ["a free atom's levels in PySCF, in r²SCAN and then Hartree–Fock, to choose its frozen core, 2 runs (1 atoms): 2 to 7 s each on 16 vCPUs (AMD EPYC).", "all-electron runs of a free atom in PySCF: a search of its configurations in r²SCAN, and then LDA, PBE0, ωB97M-V, Hartree–Fock, MP2 and CCSD(T), 2 runs (1 atoms): 10 to 148 s each on 16 vCPUs (AMD EPYC).", "all-electron runs of the pair at each distance in PySCF: a search of its configurations in r²SCAN, and then LDA, PBE0, ωB97M-V, Hartree–Fock, MP2 and CCSD(T) (2 atoms): 3,025 s on 16 vCPUs (Intel Xeon).", "a search of the pair's configurations, in all-electron Hartree–Fock in PySCF (2 atoms): 732 s on 16 vCPUs (AMD EPYC).", "all-electron runs of a free atom in PySCF, from each high-spin filling of its s and d orbitals: r²SCAN, LDA, PBE0, ωB97M-V, Hartree–Fock, MP2 and CCSD(T) (1 atoms): 153 s on 16 vCPUs (Intel Xeon).", "all-electron r²SCAN single points without spin in PySCF, of the pair and its atoms (2 atoms): 107 s on 16 vCPUs (AMD EPYC)."]}